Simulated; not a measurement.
{"formula": "Cu2Ga2SeS3", "space_group": "C2", "property": "point defect", "of": {"defect": "Cu vacancy"}, "method": {"name": "DD-RSH-CAM supercell at one k-point, with the atoms held where r²SCAN left them after a search in PBEsol, and corrected for its size", "program": "VASP 6.6.1, with our DFT code for the band gap and the permittivities, and pydefect 0.10.1 for the correction", "known_error": "This sort of defect wasn't checked systematically, but donors' levels deeper than 0.1 eV were 0.4 eV from measured ones on average, and anion vacancies' 0.2 eV."}, "notes": ["Charges from +1 to −1 were calculated, in a supercell of 48 atoms whose images lie 10.0 Å apart. There, at one mean-value k-point, away from Γ, VASP relaxed six defect structures with PBEsol, and then, with r²SCAN, the best at each charge that the defect held. A relaxation stops, often at its first step in the second functional, once it is predicted to gain under 4 meV more in the first or 8 meV in the second, and that gain is counted. One that runs out of steps may have up to 50 meV left. The size correction (after Kumagai and Oba) uses a static permittivity of 9.9 to 10.7 by axis.", "A shallow level's depth isn't the hybrid's own, since the model takes its mass and permittivity from the study in r²SCAN.", "The remaining notes are on the crystal's structure and ground state.", "r²SCAN puts Cu's and Ag's filled d levels too high, so such a compound's gap is typically 0.6 to 1.1 eV too narrow, and can close."], "caution": "Some of these results are doubtful; see the notes after them.", "structure": {"cell": {"a": 11.926, "b": 5.38, "c": 5.397, "beta": 116.67}, "sites": [["Cu", "4c", 0.1324, 0, 0.8679], ["Ga", "4c", 0.1267, 0.4804, 0.3825], ["Se", "2a", 0, 0.7444, 0], ["S", "2b", 0, 0.2353, 0.5], ["S", "4c", 0.2498, 0.2355, 0.2522]], "relaxed_in": "r²SCAN", "starting_structure": "a calculated one from the Open Quantum Materials Database"}, "values": {"host_band_gap_eV": 2.52, "stable_charges": [0, -1], "transition_levels": [{"charges": "0/-1", "above_valence_band_eV": 0.07, "below_conduction_band_eV": 2.45, "kind": "shallow acceptor"}]}, "ground_state": {"method": "r²SCAN", "program": "our DFT code", "energy_above_hull_meV_per_atom": 5, "magnetic_order": "none"}, "notes_on_the_results": {"notes": ["VASP then ran DD-RSH-CAM on two of the defect's structures and on the perfect cell, with the atoms held. Those are the states that were stable in r²SCAN or might become so, and the hybrid hasn't tested any other charge. The valence-band top is the perfect cell's highest level, moved by r²SCAN's step from its k-point to the true top, and the gap of 2.5 eV is DD-RSH-CAM's by our DFT code. DD-RSH-CAM's share of exact exchange falls from 100% at short range to 13% at long range, which is the inverse of the crystal's electronic permittivity, and is half way between at 0.4 Å. In our tests DD-RSH-CAM gives Cu₂O its measured gap, but makes those of CuCl, CuBr and CuI 0.5 to 0.8 eV too wide.", "As the Fermi level rises through the gap, the defect's charge goes from 0 to −1. (0/−1) is shallow: no deeper state of its hole was found, and a hydrogen-like model with a calculated band mass of 0.53 free-electron masses binds it by roughly 0.069 eV. No positive state was found to be stable in the gap.", "Counting from the valence-band top, the study from r²SCAN's energies, in HSE06's gap of 1.9 eV, has (0/−1) shallow, about 0.069 eV from the valence-band top by a hydrogen-like model.", "At a charge of −1, its 3 nearest S (at first 2.29 Å away) move about 0.05 Å inwards, and its nearest Se (at first 2.43 Å away) moves about 0.15 Å inwards.", "In DD-RSH-CAM some of the charge is in a band at a charge of 0, so that state is left out.", "These further numbers aren't settled. A state at a charge of 0 isn't counted, since some of the charge is in a band. If it is counted, then by DD-RSH-CAM's own states, at 0 and −1, (0/−1) lies 0.16 eV above the valence-band top. The energy of so spread a hole depends on the cell. At its one k-point, the perfect crystal's highest filled level lies 0.22 eV below the valence-band top, and the hole gains up to 0.24 eV by exchange with itself."]}, "run_times": {"this_property": ["Our DFT code, r²SCAN DFPT permittivity and Born charges with their ground state (8 atoms, 128 k-points, 432-point k-mesh for the density and further k-points of its own for the field's response): 3.0 min on 16 vCPUs (Intel Xeon).", "Our DFT code, RPA@r²SCAN dielectric matrix at one q-point with its ground state (8 atoms, 4 k-points, 645 empty bands, 150 eV screening cutoff): 11 s on 16 vCPUs (AMD EPYC).", "Our DFT code, DD-RSH-CAM single point (8 atoms, 5×5×5 k-mesh): 1.8 min on 16 vCPUs (AMD EPYC).", "Our DFT code, r²SCAN single point (8 atoms, 60 k-points): 6 s on 4 vCPUs (AMD EPYC).", "Our DFT code, HSE06 single point (8 atoms, 5×5×5 k-mesh): 72 s on 16 vCPUs (AMD EPYC).", "Our DFT code, r²SCAN single point with band energies (8 atoms, 128 k-points, bands at 4 k-points): 9 s on 4 vCPUs (AMD EPYC).", "Our DFT code, r²SCAN DFPT Γ-point phonons, permittivity and Born charges with their ground state (8 atoms, 128 k-points, 432-point k-mesh for the density and further k-points of its own for the field's response): 2.0 min on 16 vCPUs (AMD EPYC).", "pydefect, finite-size charge corrections, 6 runs: 2 s each on 4 vCPUs, summing to 12 s.", "Its runs, timed or not, include those on the perfect crystal, and the semilocal search for the defect's structures."]}}